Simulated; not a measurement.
{"formula": "SrSe", "space_group": "Fm-3m", "property": "relaxed structure and ground state", "method": {"name": "OFR2", "program": "VASP 6.6.1", "in_general": "The crystal is relaxed with density functional theory in VASP, a plane-wave PAW code, using OFR2, a meta-GGA functional that takes the density's Laplacian in place of the orbitals' kinetic energy, with spin. DFT starts from a learned potential's guess (PET-MAD or PET-OMat) where that lies near the starting structure, and from the starting structure too where the guess goes far. A few collinear magnetic orders are tried wherever a moment survives, and the relaxation keeps the starting symmetry unless such an order lowers it. All this is at 0 K, for perfectly ordered crystals, without zero-point energy, spin–orbit coupling, a Hubbard U or long-range dispersion forces. VASP gives the energies, forces and stresses, and our own optimiser moves the atoms and the cell, with the stress corrected for the finite cutoff. In our tests 14 of 17 magnets with up to four atoms gave a result, for 4 to 38 core-hours each, and most larger ones hadn't after three hours on 16 CPUs. Its stress missed its energy's slope by enough to move the volumes of elemental H, Mn and Fe by 4 to 5%, and its forces on Zr were noisy by up to 0.08 eV/Å. Two elements that it doesn't take here converged in it to energies that seem too low by over 0.1 eV per atom, and a compound could do the same.", "caveats": ["In our tests this functional took one or more elements, which it isn't run on, to energies that seem too low by over 0.1 eV per atom. A compound could do the same."]}, "values": {"volume_Å3_per_atom": 29.87, "density_g_per_cm3": 4.63, "formation_energy_eV_per_atom": -2.184, "band_gap_eV": 2.35, "least_direct_gap_eV": 2.93, "magnetic_order": "none"}, "structure": {"cell": {"a": 6.205}, "sites": [["Sr", "4a", 0, 0, 0], ["Se", "4b", 0.5, 0.5, 0.5]], "relaxed_in": "OFR2", "starting_structure": "a measured one from the Crystallography Open Database", "before_relaxation": {"space_group": "Fm-3m", "cell": {"a": 6.23}, "sites": [["Sr", "4a", 0, 0, 0], ["Se", "4b", 0.5, 0.5, 0.5]]}}, "measured": ["Measured at an unlisted temperature: a = 6.230 Å (Wyckoff, Crystal Structures, volume 1, 1963; COD 9008729). The relaxed volume is 1.2% smaller."], "notes_on_the_results": {"notes": ["Relaxed SrSe: space group Fm-3m, 2 atoms in the primitive cell, 29.87 Å³ per atom, 4.63 g/cm³", "Neighbours: Sr has 6 Se at 3.10 Å [SrSe₆ octahedron]. Se has 6 Sr at 3.10 Å.", "Formation energy: −2.184 eV per atom, from fcc Sr (space group Fm-3m) and trigonal Se (space group P3_121).", "Magnetism: no moments survive from a start with parallel spins.", "Band gap (OFR2): 2.35 eV, indirect, from Γ to X. The least direct gap is 2.93 eV, at X."]}, "run_times": {"this_calculation": ["VASP, OFR2 single point, 2 runs (2 atoms): 2.8 min (4×4×4 k-mesh, spin-polarised, light settings) and 8.6 min (7×7×7 k-mesh) on 4 vCPUs.", "The learned potential PET-OMat, finite-difference Hessian to precondition DFT's relaxation (2 atoms): 10 s on 4 vCPUs (AMD EPYC).", "VASP, OFR2 relaxation (2 atoms, 4×4×4 k-mesh, 3 steps): 8.8 min on 4 vCPUs (AMD EPYC).", "VASP, OFR2 single point with band energies (2 atoms, 6×6×6 k-mesh, bands at 52 k-points): 6.5 min on 4 vCPUs (AMD EPYC).", "Together these used 1.8 vCPU-hours."]}}